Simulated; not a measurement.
{"material": "amorphous SiO₂/largely crystalline HfO₂ with an oxide layer of 50% Eu and 50% Zr", "family": "dipole layers between amorphous silica and largely crystalline hafnia", "design": {"dopant": "Zr", "codopant": "Eu", "share": 50}, "added_cations_1e14_per_cm2": {"Eu": 3.63, "Zr": 3.63}, "method": "Learned potentials made this structure. NEP89 quenched the two films, and PET-MAD relaxed them, and then, with every mass set to 25 u, melted the middle of the stack at 5000 K, held it at 3200 K for 4.5 ps, cooled it to 1400 K in 9 ps and then to 100 K, and relaxed it. r²SCAN in VASP at 420 eV (PAW, Γ point, dipole correction) then relaxed it for up to 12 steps, towards 0.12 eV/Å. Atoms tagged 0 stayed where the potentials put them, and those tagged 2 moved as one body. A threshold shift is the vacuum step of a blank, which is the same stack with a layer of HfO₂, less this stack's. The learned potential is poor for open 4f shells, so it melted Y in place of Eu, and only the DFT relaxation tells the two apart. There Eu is trivalent, with its 4f electrons held in the core, so their levels are left out of the gap. Our DFT code has no PAW file of Eu, Gd or Yb with 4f in the core, so VASP calculated these cells. The undoped ones are our DFT code's.", "check_against_measurements": "This method missed its check: for six elements, differences between mean shifts were 0.32 V off, where 0.25 was allowed and predicting no change gives 0.44. That supports a large change's direction, and not its size. The other quantities are unchecked. No measured shift was compared for Eu. No measured shift was compared for Zr.", "limits": "There is no silicon channel, gate metal or fixed charge, and the layer was put at the interface by hand. The potentials have no explicit long-range electrostatics. PET-MAD's energies favour large dipoles more than r²SCAN's do, so it probably exaggerates differences between layers. The slab's free faces can set its gap. The melt's height is fixed by an assumed volume for each oxide, which the added thickness mostly repeats.", "note": "This is one small glass. Its step scatters from glass to glass by 0.6 to 1.2 V, depending on the layer, so only the mean of many is a prediction. A state's shares are of its weight inside VASP's PAW spheres, and another division would give other shares.", "zero_of_the_shifts": "The blank only adds HfO₂ to HfO₂, which should shift nothing, yet its vacuum step lies 0.26 ± 0.05 V from that of the stack with no layer, for an unknown cause. So the zero of these shifts is unsure by about that much, and those from the blank were mostly more negative than the measured ones.", "threshold_shift_of_all_cells_V": {"mean": -0.274, "standard_error": 0.07, "cells": 127, "mean_from_the_stack_with_no_layer": -0.013}, "r2SCAN": {"vacuum_step_hafnia_less_silica_eV": -1.022, "slab_gap_eV": 4.113, "highest_filled_state_shares": {"O": 0.89, "Si": 0.0, "Hf": 0.01, "Eu": 0.08, "Zr": 0.01}, "lowest_empty_state_shares": {"O": 0.15, "Si": 0.0, "Hf": 0.85, "Eu": 0.0, "Zr": 0.0}, "threshold_shift_V": -0.622, "largest_force_left_eV_per_angstrom": 0.306, "dopants": {"Eu": {"effective_coordination_number": 5.39, "oxygen_bond_angstrom": 2.329, "share_of_its_oxygens_on_Si": 0.23, "share_of_its_oxygens_on_Hf": 0.59}, "Zr": {"effective_coordination_number": 4.82, "oxygen_bond_angstrom": 2.063, "share_of_its_oxygens_on_Si": 0.35, "share_of_its_oxygens_on_Hf": 0.4}}, "Si_O_Si_bridges": 41, "oxygens_on_one_Si": 13, "O_O_bonds": 0}, "structure_from_the_learned_potentials": {"cell_angstrom": [10.5, 10.5, 29.0], "elements": "O Si Si O O Si Si O O Si O O Si O O O O O Si O O O O O O O O O Si O O Si O O O Si Si O O O Si O O O Si O O Si O O Si Si Si O Si O O O O Si O O Si Si Si O Si Si O O O O O O Hf O Hf Hf O O O O Hf Hf O Hf O O O O O O Hf Hf O O Hf Hf O O Hf O O Hf Hf O O O O Hf Hf O O Hf O O Hf O O O O O Hf O O Hf O Hf O Hf O O O O Hf O O O Hf O O O O Hf Eu Zr O O O O Zr Eu O O Zr O O O O O Eu O Eu Zr O O", "tags": "0111010000010110100011110101010100000000111101111010001110010101110110011122112221212211122212112211221222211112112111221212121112222212112211211111111111111111111111", "positions_angstrom": [[0.079, 10.281, 7.542], [7.249, 3.106, 15.63], [5.909, 5.859, 9.893], [0.981, 3.718, 9.703], [1.404, 2.57, 7.338], [6.297, 3.041, 8.955], [5.028, 10.358, 6.907], [2.867, 2.865, 5.228], [10.083, 4.404, 7.562], [9.795, 4.608, 5.951], [2.537, 8.238, 8.311], [6.783, 1.593, 9.6], [1.362, 2.436, 5.717], [8.189, 7.832, 11.477], [4.604, 0.848, 10.879], [9.0, 10.304, 5.383], [6.736, 7.18, 9.343], [5.268, 10.115, 8.486], [1.043, 3.939, 8.138], [8.203, 4.44, 5.599], [8.61, 9.142, 9.086], [5.715, 6.114, 11.453], [0.267, 2.309, 11.821], [0.722, 7.796, 10.396], [4.459, 1.349, 6.603], [0.754, 10.183, 11.918], [0.972, 0.906, 5.326], [3.096, 8.962, 12.21], [0.024, 10.211, 5.905], [1.146, 4.856, 12.023], [4.045, 9.175, 6.374], [4.347, 2.472, 10.999], [6.815, 3.069, 7.382], [0.403, 8.743, 5.384], [2.076, 5.134, 7.743], [9.358, 0.05, 8.595], [3.682, 5.298, 7.965], [0.218, 3.483, 5.19], [10.279, 6.094, 5.501], [7.656, 1.917, 5.264], [1.623, 9.113, 12.778], [1.393, 9.573, 14.378], [6.129, 4.208, 15.152], [2.808, 2.836, 11.338], [0.621, 7.326, 6.124], [4.346, 5.595, 9.407], [5.324, 3.177, 12.059], [5.776, 0.307, 9.895], [6.482, 9.534, 10.627], [2.228, 7.192, 5.913], [8.349, 7.288, 13.029], [4.264, 2.882, 6.074], [7.805, 0.562, 6.128], [8.265, 0.832, 7.673], [10.135, 0.805, 11.584], [4.733, 2.943, 9.47], [6.774, 4.498, 9.537], [6.435, 10.212, 6.124], [4.238, 3.925, 7.332], [0.587, 6.005, 13.015], [4.31, 6.599, 7.212], [8.683, 8.53, 14.016], [3.308, 7.849, 6.922], [1.301, 3.419, 11.268], [1.113, 7.866, 8.939], [9.85, 0.774, 9.941], [7.058, 3.302, 5.812], [7.565, 8.393, 10.104], [9.471, 6.079, 12.948], [5.545, 3.432, 5.195], [0.199, 7.421, 7.708], [8.841, 0.558, 12.508], [10.11, 7.265, 19.92], [4.549, 3.912, 20.189], [4.304, 3.806, 22.284], [0.422, 3.808, 23.759], [5.987, 9.164, 19.736], [3.325, 7.489, 18.596], [5.719, 5.56, 21.801], [3.19, 5.555, 21.996], [2.864, 0.304, 23.807], [4.178, 2.19, 18.316], [6.968, 2.055, 23.385], [0.436, 5.401, 19.706], [8.441, 5.556, 21.997], [6.968, 9.054, 23.385], [0.749, 2.627, 15.334], [0.692, 9.143, 17.103], [4.601, 5.621, 18.138], [8.113, 7.304, 23.808], [5.673, 3.808, 23.756], [5.717, 2.058, 21.799], [3.213, 4.057, 18.542], [1.719, 9.053, 23.386], [7.012, 2.471, 17.183], [9.625, 3.796, 20.155], [1.718, 5.554, 23.387], [4.305, 7.306, 22.286], [1.668, 3.549, 19.686], [4.482, 0.339, 20.17], [1.718, 2.055, 23.385], [0.423, 0.308, 23.758], [9.416, 1.982, 18.184], [9.556, 3.806, 22.285], [9.555, 7.307, 22.285], [0.422, 7.31, 23.761], [0.468, 2.059, 21.801], [7.441, 5.556, 17.999], [2.587, 7.155, 16.757], [8.163, 0.484, 17.426], [6.068, 5.68, 19.557], [3.191, 9.054, 21.997], [8.683, 3.879, 15.999], [8.434, 3.831, 18.147], [8.114, 0.304, 23.807], [1.488, 1.087, 18.307], [7.892, 10.466, 14.196], [6.988, 3.712, 19.647], [2.863, 7.302, 23.809], [3.19, 2.057, 21.995], [7.011, 7.543, 19.393], [8.44, 9.056, 21.996], [3.314, 0.269, 18.372], [2.864, 3.805, 23.81], [2.231, 9.06, 19.204], [9.554, 0.306, 22.283], [4.702, 9.11, 18.162], [5.71, 2.149, 19.673], [6.869, 0.47, 19.197], [4.304, 0.306, 22.284], [5.672, 0.31, 23.757], [0.47, 5.56, 21.802], [8.441, 2.057, 21.995], [5.672, 7.309, 23.76], [0.125, 9.078, 19.158], [0.469, 9.059, 21.801], [10.018, 0.231, 20.174], [9.276, 0.369, 15.728], [6.969, 5.554, 23.386], [5.719, 9.059, 21.802], [4.617, 7.344, 20.19], [2.463, 4.365, 16.739], [8.114, 3.804, 23.809], [0.291, 2.042, 19.644], [7.92, 7.501, 17.012], [0.469, 4.363, 15.969], [7.278, 1.899, 14.586], [1.053, 7.567, 13.066], [6.932, 9.907, 16.303], [2.259, 5.952, 19.272], [5.017, 9.243, 15.747], [4.274, 5.969, 15.758], [3.92, 7.974, 14.698], [4.289, 5.626, 13.613], [0.999, 7.801, 15.615], [9.898, 6.864, 16.198], [5.977, 9.61, 13.921], [1.112, 5.638, 14.528], [5.822, 7.439, 16.354], [8.828, 9.252, 18.195], [4.878, 7.963, 12.77], [10.29, 4.749, 17.914], [1.02, 0.606, 15.925], [5.894, 4.793, 13.119], [7.002, 6.559, 13.555], [3.414, 0.044, 16.409]]}, "structure_after_r2SCAN": {"cell_angstrom": [10.5, 10.5, 29.0], "elements": "O Si Si O O Si Si O O Si O O Si O O O O O Si O O O O O O O O O Si O O Si O O O Si Si O O O Si O O O Si O O Si O O Si Si Si O Si O O O O Si O O Si Si Si O Si Si O O O O O O Hf O Hf Hf O O O O Hf Hf O Hf O O O O O O Hf Hf O O Hf Hf O O Hf O O Hf Hf O O O O Hf Hf O O Hf O O Hf O O O O O Hf O O Hf O Hf O Hf O O O O Hf O O O Hf O O O O Hf Eu Zr O O O O Zr Eu O O Zr O O O O O Eu O Eu Zr O O", "tags": "0111010000010110100011110101010100000000111101111010001110010101110110011122112221212211122212112211221222211112112111221212121112222212112211211111111111111111111111", "positions_angstrom": [[0.079, 10.281, 7.542], [7.25, 3.092, 15.528], [5.996, 5.835, 9.843], [1.028, 3.692, 9.696], [1.404, 2.57, 7.338], [6.33, 2.999, 8.953], [5.028, 10.358, 6.907], [2.867, 2.865, 5.228], [10.083, 4.404, 7.562], [9.795, 4.608, 5.951], [2.537, 8.238, 8.311], [6.824, 1.556, 9.604], [1.362, 2.436, 5.717], [8.275, 7.8, 11.476], [4.674, 0.809, 10.896], [9.0, 10.304, 5.383], [6.845, 7.144, 9.279], [5.268, 10.115, 8.486], [1.043, 3.939, 8.138], [8.203, 4.44, 5.599], [8.681, 9.131, 9.12], [5.875, 6.135, 11.396], [0.32, 2.299, 11.813], [0.884, 7.287, 10.384], [4.459, 1.349, 6.603], [0.753, 10.137, 11.687], [0.972, 0.906, 5.326], [3.161, 9.097, 11.985], [0.024, 10.211, 5.905], [1.319, 4.836, 11.984], [4.045, 9.175, 6.374], [4.396, 2.427, 10.976], [6.815, 3.069, 7.382], [0.403, 8.743, 5.384], [2.076, 5.134, 7.743], [9.358, 0.05, 8.595], [3.682, 5.298, 7.965], [0.218, 3.483, 5.19], [10.279, 6.094, 5.501], [7.656, 1.917, 5.264], [1.714, 9.22, 12.621], [1.486, 9.739, 14.183], [6.08, 4.151, 15.066], [2.856, 2.75, 11.322], [0.621, 7.326, 6.124], [4.415, 5.581, 9.389], [5.39, 3.161, 11.996], [5.82, 0.265, 9.89], [6.514, 9.465, 10.601], [2.228, 7.192, 5.913], [8.506, 7.222, 13.01], [4.264, 2.882, 6.074], [7.805, 0.562, 6.128], [8.265, 0.832, 7.673], [10.158, 0.825, 11.511], [4.762, 2.889, 9.439], [6.825, 4.451, 9.529], [6.435, 10.212, 6.124], [4.238, 3.925, 7.332], [0.845, 6.074, 12.911], [4.31, 6.599, 7.212], [8.685, 8.469, 14.051], [3.308, 7.849, 6.922], [1.374, 3.392, 11.252], [1.178, 7.661, 8.945], [9.822, 0.862, 9.894], [7.058, 3.302, 5.812], [7.632, 8.344, 10.101], [9.729, 6.128, 12.914], [5.545, 3.432, 5.195], [0.199, 7.421, 7.708], [8.892, 0.521, 12.454], [10.269, 7.284, 19.726], [4.676, 3.896, 20.019], [4.462, 3.813, 22.089], [0.58, 3.816, 23.563], [6.11, 9.156, 19.551], [3.427, 7.501, 18.501], [5.877, 5.568, 21.606], [3.347, 5.563, 21.801], [3.021, 0.312, 23.611], [4.267, 2.198, 18.165], [7.125, 2.062, 23.189], [0.552, 5.41, 19.527], [8.599, 5.563, 21.801], [7.126, 9.062, 23.189], [0.755, 2.822, 15.122], [0.795, 9.176, 16.907], [4.719, 5.631, 18.001], [8.271, 7.311, 23.613], [5.83, 3.816, 23.561], [5.874, 2.066, 21.604], [3.336, 4.073, 18.429], [1.876, 9.06, 23.19], [7.062, 2.444, 17.085], [9.74, 3.807, 19.97], [1.876, 5.562, 23.191], [4.463, 7.313, 22.09], [1.754, 3.56, 19.493], [4.612, 0.344, 19.982], [1.876, 2.062, 23.189], [0.58, 0.316, 23.562], [9.525, 1.997, 17.987], [9.713, 3.813, 22.089], [9.712, 7.314, 22.089], [0.579, 7.317, 23.565], [0.625, 2.067, 21.605], [7.583, 5.611, 17.829], [2.696, 7.207, 16.698], [8.248, 0.485, 17.304], [6.215, 5.71, 19.37], [3.348, 9.062, 21.801], [8.658, 3.907, 15.86], [8.527, 3.858, 17.964], [8.271, 0.312, 23.612], [1.599, 1.107, 18.159], [7.912, 10.47, 14.123], [7.095, 3.735, 19.451], [3.021, 7.31, 23.614], [3.348, 2.065, 21.8], [7.143, 7.553, 19.278], [8.598, 9.064, 21.801], [3.411, 0.274, 18.215], [3.022, 3.812, 23.614], [2.321, 9.075, 19.031], [9.712, 0.314, 22.088], [4.8, 9.1, 17.988], [5.834, 2.16, 19.467], [6.998, 0.465, 19.053], [4.461, 0.314, 22.088], [5.829, 0.317, 23.562], [0.627, 5.567, 21.606], [8.598, 2.064, 21.799], [5.829, 7.316, 23.564], [0.227, 9.091, 18.95], [0.626, 9.066, 21.605], [10.133, 0.236, 19.977], [9.32, 0.403, 15.58], [7.126, 5.562, 23.19], [5.876, 9.066, 21.606], [4.762, 7.365, 20.024], [2.555, 4.403, 16.634], [8.272, 3.812, 23.613], [0.384, 2.057, 19.461], [8.091, 7.505, 16.605], [0.606, 4.568, 15.818], [7.284, 1.885, 14.47], [1.222, 7.666, 12.967], [6.988, 9.949, 16.163], [2.386, 5.948, 19.148], [5.056, 9.231, 15.633], [4.246, 5.903, 15.611], [3.789, 8.055, 14.572], [4.405, 5.71, 13.423], [1.291, 7.91, 15.406], [10.197, 6.796, 15.906], [6.017, 9.593, 13.809], [1.515, 5.75, 14.384], [5.876, 7.429, 16.098], [8.938, 9.234, 17.976], [4.886, 7.994, 12.618], [10.369, 4.796, 17.745], [1.062, 0.78, 15.78], [5.993, 4.773, 13.035], [7.262, 6.347, 13.542], [3.503, 0.069, 16.272]]}, "run_times": ["melt and quench of 2 cells with the learned potential PET-MAD, 64 runs (166 atoms): 3,130 to 5,239 s each on 4 vCPUs (AMD EPYC, Intel Xeon).", "r²SCAN relaxation in VASP, 128 runs (166 atoms): 823 to 12,157 s each on 16 vCPUs (AMD EPYC, Intel Xeon).", "HSE06 single point in VASP, 4 runs (166 atoms): 1,653 to 2,322 s each on 16 vCPUs (AMD EPYC, Intel Xeon)."]}